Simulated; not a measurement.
{"formula": "C18H22CuN4O6", "space_group": "P-1", "property": "effective masses", "method": {"name": "r²SCAN+rVV10 without spin–orbit coupling or phonons, as the bare bands' conductivity masses, averaged over each edge's carriers at 300 K", "program": "The DFT code and BoltzTraP2 26.3.1"}, "notes": ["A carrier's mass is the harmonic mean over directions.", "The distance to the next band is the least at one k-point, among the states within 0.1 eV of the edge.", "A density-of-states mass is that of one band with both spins which would hold as many carriers.", "The moments are held in their order, which a real crystal may have lost at 300 K. Another order, even of nearly the same energy, can halve or double a heavy mass.", "Values are capped at 50 mₑ. A heavier mass is only rough, and the interpolation's noise can make it far too light.", "Coordinates of k are in the reciprocal axes of the conventional cell.", "The remaining notes are on the crystal's structure and ground state.", "r²SCAN binds monovalent Cu in oxides too weakly against divalent Cu and the metal, by about 0.1 eV for each Cu atom in our test against measurement. So it makes Cu₂O unstable against CuO and Cu, though the real one is stable.", "Without a U, the gap in r²SCAN+rVV10 of a compound with moments on an open d shell can be several times too narrow.", "r²SCAN+rVV10 can choose the wrong magnetic order, or give one to a crystal that really has none."], "caution": "Some of these results are doubtful; see the notes after them.", "structure": {"cell": {"a": 7.118, "b": 8.381, "c": 8.549, "alpha": 75.06, "beta": 71.28, "gamma": 81.17}, "sites": [["N", "2i", 0.1364, 0.207, 0.9556], ["N", "2i", 0.3734, 0.6605, 0.8628], ["H", "2i", -0.0128, 0.6946, 0.5095], ["H", "2i", 0.0406, 0.2203, 0.2067], ["H", "2i", 0.088, 0.8703, 0.5187], ["H", "2i", 0.1845, 0.4866, 0.1581], ["H", "2i", 0.2502, 0.6951, 0.4642], ["H", "2i", 0.2485, 0.2203, 0.6975], ["H", "2i", 0.3099, 0.0664, 0.3304], ["H", "2i", 0.3306, 0.7117, 0.967], ["H", "2i", 0.4045, 0.478, 0.6289], ["H", "2i", 0.4524, 1.0103, 0.6517], ["H", "2i", 0.4853, 0.9359, 0.8567], ["Cu", "1a", 0, 0, 0], ["C", "2i", 0.1148, 0.7705, 0.4518], ["C", "2i", 0.1225, 0.282, 0.0809], ["C", "2i", 0.1274, 0.8388, 0.2677], ["C", "2i", 0.2033, 0.4295, 0.0532], ["C", "2i", 0.2379, 0.2805, 0.7978], ["C", "2i", 0.3057, 0.5074, 0.8878], ["C", "2i", 0.3251, 0.4273, 0.7584], ["C", "2i", 0.468, 0.0831, 0.2722], ["C", "2i", 0.4951, 0.749, 0.7169], ["O", "2i", 0.0072, 0.0466, 0.7622], ["O", "2i", 0.2585, 0.7822, 0.1552], ["O", "2i", 0.4318, 0.3021, 0.4134]], "relaxed_in": "r²SCAN+rVV10", "starting_structure": "a measured one from the Crystallography Open Database"}, "values": {"electron_mass_mₑ": "over 50", "electron_masses_by_direction_mₑ": {"at 17° from the normal to the ab plane": 45, "at 8° from b": "over 50", "at 7° from the normal to the bc plane": "over 50"}, "electron_density_of_states_mass_mₑ": 12, "effective_density_of_conduction_states_at_300_K_per_cm3": 1.1e+21, "conduction_bottom_at": "zone-boundary point k = (0.5, 0, 0.5)", "distance_to_the_next_conduction_band_of_its_spin_eV": 0.85, "distance_to_the_conduction_bottom_of_the_other_spin_eV": 0.86, "hole_mass_mₑ": "over 50", "hole_masses_by_direction_mₑ": {"at 18° from the normal to the ab plane": 40, "at 10° from b": "over 50", "at 6° from the normal to the bc plane": "over 50"}, "hole_density_of_states_mass_mₑ": 13, "effective_density_of_valence_states_at_300_K_per_cm3": 1.2e+21, "valence_top_at": "near k = (0.23, 0.18, 0.05)", "distance_to_the_next_valence_band_of_its_spin_eV": 0.72, "distance_to_the_valence_top_of_the_other_spin_eV": 0.63}, "ground_state": {"method": "r²SCAN+rVV10", "program": "dft", "energy_above_hull_meV_per_atom": 163, "magnetic_order": "ferromagnetic", "kind_of_order_is_decided_in_this_method": false}, "notes_on_the_results": {"notes": ["Electrons, whose edge lies at the zone-boundary point k = (0.5, 0, 0.5): 45.0 mₑ at 17° from the normal to the ab plane, 180 at 8° from b and 1100 at 7° from the normal to the bc plane, with a harmonic mean of 100. Their density-of-states mass, that of one band with both spins which would hold as many carriers as all their valleys do, is 12.2 mₑ. At the edge's own wavevector, the next band of its spin lies 1.08 eV higher. Among the states within 0.1 eV of the edge, that vertical distance falls to about 0.85 eV. The other spin's edge lies about 0.86 eV higher.", "Holes, whose edge lies at a point near k = (0.23, 0.18, 0.05): 39.7 mₑ at 18° from the normal to the ab plane, 110 at 10° from b and 960 at 6° from the normal to the bc plane, with a harmonic mean of 86. Their density-of-states mass, that of one band with both spins which would hold as many carriers as all their valleys do, is 13.4 mₑ. At the edge's own wavevector, the next band of its spin lies 0.90 eV lower. Among the states within 0.1 eV of the edge, that vertical distance falls to about 0.72 eV. The other spin's edge lies about 0.63 eV lower.", "HSE06 puts the valence top at zone-boundary point k = (0.5, 0.5, 0), so the holes' masses may differ from these.", "The gap of these bands, 1.80 eV, is well under HSE06's, 4.02, but HSE06 can overstate the gaps of such compounds, so either may be the nearer.", "The remaining notes are on the crystal's structure and ground state.", "Its volume ends 9% smaller and its cell's a ends 7% shorter than in the measured structure from which it began. The calculation leaves out thermal and zero-point expansion.", "The magnetic order is undecided, since the lowest states are too close to rank with confidence. The spins lie 7.1 Å or more apart and hardly couple, so they would be paramagnetic at all but the lowest temperatures."], "on_the_method": {"known_error": "We have no test on magnets or on crystals of molecules or on bands as narrow as its electrons' and holes', whose masses depend strongly on the functional, and whose real carriers often hop as small polarons."}}, "run_times": {"this_property": ["r²SCAN+rVV10 single point with band energies, 5 runs (51 atoms, 96 k-points, spin-polarised): from 28 s (bands at 1 k-point) to 75 s (bands at 62 k-points) on 16 vCPUs, summing to 4.5 min.", "BoltzTraP2, band interpolation and Boltzmann transport (51 atoms, 2 bands, 62 irreducible k-points): 2 s on 4 vCPUs (AMD EPYC).", "Together these used 72 vCPU-minutes."]}}